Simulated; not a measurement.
{"formula": "CuHPO4", "space_group": "R-3", "property": "infrared spectrum", "method": {"name": "r²SCAN, from the harmonic vibrations at Γ and the Born charges, with those charges from Berry phases, and with the electronic permittivity in HSE06", "program": "dft", "known_error": "In our tests of r²SCAN on 200 measured infrared and Raman lines of 41 crystals, half of the frequencies were within 1.6% and nine in ten within 7%, soft ones worst, but no intensity was compared with a measurement; none of those tests was on a magnet."}, "notes": ["In our tests HSE06's electronic permittivity was 5% below the measured one in MnO, and 7 to 25% below PBEsol+U's in four oxides.", "By symmetry, the optical modes are 21Ag + 21Eg, seen in Raman spectra alone; and 20Au + 20Eu, seen in infrared spectra alone.", "Only a few kinds of bond are examined in naming a mode's motion, so it may also stretch others.", "The lines are at their harmonic, transverse frequencies. Stability away from Γ wasn't calculated. Intensities are areas, averaged over directions and for a mole of the formula as it's written. A relative one has the largest as 100, and is null where symmetry forbids the line. Brackets give the direction of the field that is absorbed. Only the main shares of the kinetic energy are given.", "Harmonic stretches of bonds to H lie several per cent above the real ones.", "The remaining notes are on the crystal's structure and ground state.", "r²SCAN can choose the wrong magnetic order, or give one to a crystal that really has none."], "caution": "The crystal's structure or ground state is in some doubt; see the notes after the results.", "structure": {"cell": {"a": 16.051, "c": 6.656}, "sites": [["Cu", "18f", 0.0111, 0.2625, 0.1769], ["H", "18f", 0.0239, 0.8574, 0.2943], ["P", "18f", 0.0655, 0.4997, 0.2494], ["O", "18f", 0.0091, 0.6057, 0.7205], ["O", "18f", 0.025, 0.5658, 0.3095], ["O", "18f", 0.0464, 0.1788, 0.7263], ["O", "18f", 0.085, 0.234, 0.3632]], "relaxed_in": "r²SCAN", "starting_structure": "a measured one from the Crystallography Open Database"}, "values": {"infrared_active_lines": 40, "strongest_line_cm-1": 3324, "its_intensity_km_per_mol": 2217, "total_intensity_km_per_mol": 6045, "highest_polar_longitudinal_frequency_cm-1": 3365, "lines": [{"frequency_cm-1": 80, "symmetry": "Au (∥ c)", "relative_intensity": 0, "raman_active": false, "kinetic_energy": "O 55%, P 24%, Cu 21%", "motion": "shifts HPO₄ groups"}, {"frequency_cm-1": 102, "symmetry": "Eg", "relative_intensity": null, "raman_active": true, "kinetic_energy": "Cu 71%, O 26%"}, {"frequency_cm-1": 111, "symmetry": "Ag", "relative_intensity": null, "raman_active": true, "kinetic_energy": "Cu 60%, O 32%"}, {"frequency_cm-1": 112, "symmetry": "Eu (⊥ c)", "relative_intensity": 0, "raman_active": false, "kinetic_energy": "O 43%, Cu 42%"}, {"frequency_cm-1": 121, "symmetry": "Au (∥ c)", "relative_intensity": 0, "raman_active": false, "kinetic_energy": "Cu 61%, O 35%"}, {"frequency_cm-1": 128, "symmetry": "Eg", "relative_intensity": null, "raman_active": true, "kinetic_energy": "O 58%, Cu 23%, P 18%"}, {"frequency_cm-1": 132, "symmetry": "Eu (⊥ c)", "relative_intensity": 1, "raman_active": false, "kinetic_energy": "Cu 53%, O 39%"}, {"frequency_cm-1": 134, "symmetry": "Ag", "relative_intensity": null, "raman_active": true, "kinetic_energy": "O 55%, Cu 36%"}, {"frequency_cm-1": 148, "symmetry": "Ag", "relative_intensity": null, "raman_active": true, "kinetic_energy": "O 53%, Cu 25%, P 21%", "motion": "shifts HPO₄ groups"}, {"frequency_cm-1": 152, "symmetry": "Eu (⊥ c)", "relative_intensity": 0, "raman_active": false, "kinetic_energy": "O 80%", "motion": "turns HPO₄ groups"}, {"frequency_cm-1": 158, "symmetry": "Ag", "relative_intensity": null, "raman_active": true, "kinetic_energy": "O 47%, Cu 41%"}, {"frequency_cm-1": 159, "symmetry": "Eg", "relative_intensity": null, "raman_active": true, "kinetic_energy": "O 66%, Cu 18%"}, {"frequency_cm-1": 164, "symmetry": "Eg", "relative_intensity": null, "raman_active": true, "kinetic_energy": "O 55%, Cu 35%"}, {"frequency_cm-1": 169, "symmetry": "Au (∥ c)", "relative_intensity": 0, "raman_active": false, "kinetic_energy": "O 62%, Cu 35%", "motion": "turns HPO₄ groups"}, {"frequency_cm-1": 173, "symmetry": "Eg", "relative_intensity": null, "raman_active": true, "kinetic_energy": "O 61%, Cu 24%"}, {"frequency_cm-1": 179, "symmetry": "Au (∥ c)", "relative_intensity": 0, "raman_active": false, "kinetic_energy": "O 61%, Cu 34%"}, {"frequency_cm-1": 179, "symmetry": "Ag", "relative_intensity": null, "raman_active": true, "kinetic_energy": "O 46%, Cu 39%", "motion": "shifts HPO₄ groups"}, {"frequency_cm-1": 191, "symmetry": "Eu (⊥ c)", "relative_intensity": 1, "raman_active": false, "kinetic_energy": "O 68%, Cu 16%"}, {"frequency_cm-1": 209, "symmetry": "Eg", "relative_intensity": null, "raman_active": true, "kinetic_energy": "O 54%, Cu 31%"}, {"frequency_cm-1": 215, "symmetry": "Ag", "relative_intensity": null, "raman_active": true, "kinetic_energy": "O 68%, Cu 18%"}, {"frequency_cm-1": 218, "symmetry": "Eu (⊥ c)", "relative_intensity": 0, "raman_active": false, "kinetic_energy": "O 68%, P 17%"}, {"frequency_cm-1": 230, "symmetry": "Ag", "relative_intensity": null, "raman_active": true, "kinetic_energy": "O 69%, Cu 23%"}, {"frequency_cm-1": 236, "symmetry": "Au (∥ c)", "relative_intensity": 0, "raman_active": false, "kinetic_energy": "O 62%, Cu 20%"}, {"frequency_cm-1": 249, "symmetry": "Eu (⊥ c)", "relative_intensity": 1, "raman_active": false, "kinetic_energy": "O 64%, Cu 30%"}, {"frequency_cm-1": 270, "symmetry": "Eg", "relative_intensity": null, "raman_active": true, "kinetic_energy": "O 46%, Cu 46%"}, {"frequency_cm-1": 271, "symmetry": "Au (∥ c)", "relative_intensity": 0, "raman_active": false, "kinetic_energy": "O 65%, Cu 33%"}, {"frequency_cm-1": 289, "symmetry": "Eu (⊥ c)", "relative_intensity": 4, "raman_active": false, "kinetic_energy": "Cu 48%, O 44%"}, {"frequency_cm-1": 294, "symmetry": "Au (∥ c)", "relative_intensity": 1, "raman_active": false, "kinetic_energy": "O 65%, Cu 20%"}, {"frequency_cm-1": 304, "symmetry": "Ag", "relative_intensity": null, "raman_active": true, "kinetic_energy": "O 54%, Cu 31%, P 15%"}, {"frequency_cm-1": 318, "symmetry": "Eg", "relative_intensity": null, "raman_active": true, "kinetic_energy": "O 70%, P 20%"}, {"frequency_cm-1": 332, "symmetry": "Ag", "relative_intensity": null, "raman_active": true, "kinetic_energy": "O 75%", "motion": "turns HPO₄ groups"}, {"frequency_cm-1": 339, "symmetry": "Au (∥ c)", "relative_intensity": 3, "raman_active": false, "kinetic_energy": "O 55%, P 23%, Cu 22%"}, {"frequency_cm-1": 351, "symmetry": "Eu (⊥ c)", "relative_intensity": 0, "raman_active": false, "kinetic_energy": "O 85%", "motion": "bends HPO₄ groups"}, {"frequency_cm-1": 355, "symmetry": "Ag", "relative_intensity": null, "raman_active": true, "kinetic_energy": "O 93%", "motion": "bends HPO₄ groups"}, {"frequency_cm-1": 370, "symmetry": "Eg", "relative_intensity": null, "raman_active": true, "kinetic_energy": "O 87%", "motion": "bends HPO₄ groups"}, {"frequency_cm-1": 371, "symmetry": "Au (∥ c)", "relative_intensity": 0, "raman_active": false, "kinetic_energy": "O 94%", "motion": "bends HPO₄ groups"}, {"frequency_cm-1": 377, "symmetry": "Eu (⊥ c)", "relative_intensity": 6, "raman_active": false, "kinetic_energy": "O 60%, Cu 26%"}, {"frequency_cm-1": 378, "symmetry": "Eg", "relative_intensity": null, "raman_active": true, "kinetic_energy": "O 68%, Cu 20%"}, {"frequency_cm-1": 463, "symmetry": "Au (∥ c)", "relative_intensity": 3, "raman_active": false, "kinetic_energy": "O 82%", "motion": "bends HPO₄ groups"}, {"frequency_cm-1": 467, "symmetry": "Eg", "relative_intensity": null, "raman_active": true, "kinetic_energy": "O 85%", "motion": "bends HPO₄ groups"}, {"frequency_cm-1": 468, "symmetry": "Ag", "relative_intensity": null, "raman_active": true, "kinetic_energy": "O 81%", "motion": "bends HPO₄ groups"}, {"frequency_cm-1": 481, "symmetry": "Eu (⊥ c)", "relative_intensity": 0, "raman_active": false, "kinetic_energy": "O 78%", "motion": "bends HPO₄ groups"}, {"frequency_cm-1": 533, "symmetry": "Au (∥ c)", "relative_intensity": 0, "raman_active": false, "kinetic_energy": "O 68%, P 28%", "motion": "bends HPO₄ groups"}, {"frequency_cm-1": 540, "symmetry": "Eu (⊥ c)", "relative_intensity": 2, "raman_active": false, "kinetic_energy": "O 67%, P 24%", "motion": "bends HPO₄ groups"}, {"frequency_cm-1": 542, "symmetry": "Eg", "relative_intensity": null, "raman_active": true, "kinetic_energy": "O 66%, P 22%", "motion": "bends HPO₄ groups"}, {"frequency_cm-1": 546, "symmetry": "Ag", "relative_intensity": null, "raman_active": true, "kinetic_energy": "O 70%, P 23%", "motion": "bends HPO₄ groups"}, {"frequency_cm-1": 567, "symmetry": "Eu (⊥ c)", "relative_intensity": 6, "raman_active": false, "kinetic_energy": "O 85%", "motion": "bends HPO₄ groups"}, {"frequency_cm-1": 573, "symmetry": "Eg", "relative_intensity": null, "raman_active": true, "kinetic_energy": "O 77%, P 16%", "motion": "bends HPO₄ groups"}, {"frequency_cm-1": 578, "symmetry": "Ag", "relative_intensity": null, "raman_active": true, "kinetic_energy": "O 81%", "motion": "bends HPO₄ groups"}, {"frequency_cm-1": 578, "symmetry": "Au (∥ c)", "relative_intensity": 3, "raman_active": false, "kinetic_energy": "O 86%", "motion": "bends HPO₄ groups"}, {"frequency_cm-1": 599, "symmetry": "Ag", "relative_intensity": null, "raman_active": true, "kinetic_energy": "O 67%, P 16%", "motion": "bends HPO₄ groups"}, {"frequency_cm-1": 601, "symmetry": "Eu (⊥ c)", "relative_intensity": 2, "raman_active": false, "kinetic_energy": "O 78%, P 17%", "motion": "bends HPO₄ groups"}, {"frequency_cm-1": 607, "symmetry": "Eg", "relative_intensity": null, "raman_active": true, "kinetic_energy": "O 73%", "motion": "bends HPO₄ groups"}, {"frequency_cm-1": 622, "symmetry": "Au (∥ c)", "relative_intensity": 1, "raman_active": false, "kinetic_energy": "O 74%, P 17%", "motion": "bends HPO₄ groups"}, {"frequency_cm-1": 645, "symmetry": "Au (∥ c)", "relative_intensity": 2, "raman_active": false, "kinetic_energy": "H 91%", "motion": "bends HPO₄ groups"}, {"frequency_cm-1": 652, "symmetry": "Eg", "relative_intensity": null, "raman_active": true, "kinetic_energy": "H 76%, O 21%", "motion": "bends HPO₄ groups"}, {"frequency_cm-1": 658, "symmetry": "Eu (⊥ c)", "relative_intensity": 4, "raman_active": false, "kinetic_energy": "H 86%", "motion": "bends HPO₄ groups"}, {"frequency_cm-1": 694, "symmetry": "Ag", "relative_intensity": null, "raman_active": true, "kinetic_energy": "H 75%, O 22%", "motion": "bends HPO₄ groups"}, {"frequency_cm-1": 911, "symmetry": "Au (∥ c)", "relative_intensity": 1, "raman_active": false, "kinetic_energy": "O 88%", "motion": "stretches P–O"}, {"frequency_cm-1": 917, "symmetry": "Eg", "relative_intensity": null, "raman_active": true, "kinetic_energy": "O 86%", "motion": "stretches P–O"}, {"frequency_cm-1": 922, "symmetry": "Eu (⊥ c)", "relative_intensity": 1, "raman_active": false, "kinetic_energy": "O 85%", "motion": "stretches P–O"}, {"frequency_cm-1": 927, "symmetry": "Ag", "relative_intensity": null, "raman_active": true, "kinetic_energy": "O 87%", "motion": "stretches P–O"}, {"frequency_cm-1": 974, "symmetry": "Eg", "relative_intensity": null, "raman_active": true, "kinetic_energy": "O 67%, P 31%", "motion": "stretches P–O"}, {"frequency_cm-1": 980, "symmetry": "Eu (⊥ c)", "relative_intensity": 49, "raman_active": false, "kinetic_energy": "O 66%, P 32%", "motion": "stretches P–O"}, {"frequency_cm-1": 987, "symmetry": "Ag", "relative_intensity": null, "raman_active": true, "kinetic_energy": "O 64%, P 35%", "motion": "stretches P–O antisymmetrically"}, {"frequency_cm-1": 999, "symmetry": "Au (∥ c)", "relative_intensity": 0, "raman_active": false, "kinetic_energy": "O 68%, P 30%", "motion": "stretches P–O"}, {"frequency_cm-1": 1019, "symmetry": "Ag", "relative_intensity": null, "raman_active": true, "kinetic_energy": "O 60%, P 40%", "motion": "stretches P–O"}, {"frequency_cm-1": 1024, "symmetry": "Eu (⊥ c)", "relative_intensity": 17, "raman_active": false, "kinetic_energy": "O 63%, P 36%", "motion": "stretches P–O"}, {"frequency_cm-1": 1045, "symmetry": "Eg", "relative_intensity": null, "raman_active": true, "kinetic_energy": "O 58%, P 41%", "motion": "stretches P–O"}, {"frequency_cm-1": 1046, "symmetry": "Au (∥ c)", "relative_intensity": 36, "raman_active": false, "kinetic_energy": "O 58%, P 41%", "motion": "stretches P–O antisymmetrically"}, {"frequency_cm-1": 1088, "symmetry": "Eg", "relative_intensity": null, "raman_active": true, "kinetic_energy": "O 62%, P 36%", "motion": "stretches P–O antisymmetrically"}, {"frequency_cm-1": 1094, "symmetry": "Ag", "relative_intensity": null, "raman_active": true, "kinetic_energy": "O 63%, P 37%", "motion": "stretches P–O"}, {"frequency_cm-1": 1105, "symmetry": "Eu (⊥ c)", "relative_intensity": 14, "raman_active": false, "kinetic_energy": "O 61%, P 38%", "motion": "stretches P–O antisymmetrically"}, {"frequency_cm-1": 1134, "symmetry": "Au (∥ c)", "relative_intensity": 2, "raman_active": false, "kinetic_energy": "O 49%, P 26%, H 25%", "motion": "stretches P–O antisymmetrically"}, {"frequency_cm-1": 1188, "symmetry": "Eu (⊥ c)", "relative_intensity": 4, "raman_active": false, "kinetic_energy": "H 89%", "motion": "bends HPO₄ groups"}, {"frequency_cm-1": 1188, "symmetry": "Eg", "relative_intensity": null, "raman_active": true, "kinetic_energy": "H 88%", "motion": "bends HPO₄ groups"}, {"frequency_cm-1": 1192, "symmetry": "Ag", "relative_intensity": null, "raman_active": true, "kinetic_energy": "H 91%", "motion": "bends HPO₄ groups"}, {"frequency_cm-1": 1208, "symmetry": "Au (∥ c)", "relative_intensity": 2, "raman_active": false, "kinetic_energy": "H 65%, O 19%, P 17%", "motion": "bends HPO₄ groups"}, {"frequency_cm-1": 3316, "symmetry": "Ag", "relative_intensity": null, "raman_active": true, "kinetic_energy": "H 94%", "motion": "stretches O–H"}, {"frequency_cm-1": 3324, "symmetry": "Eu (⊥ c)", "relative_intensity": 100, "raman_active": false, "kinetic_energy": "H 94%", "motion": "stretches O–H"}, {"frequency_cm-1": 3337, "symmetry": "Au (∥ c)", "relative_intensity": 0, "raman_active": false, "kinetic_energy": "H 94%", "motion": "stretches O–H"}, {"frequency_cm-1": 3341, "symmetry": "Eg", "relative_intensity": null, "raman_active": true, "kinetic_energy": "H 94%", "motion": "stretches O–H"}]}, "ground_state": {"method": "r²SCAN", "program": "dft", "energy_above_hull_meV_per_atom": 0, "magnetic_order": "antiferromagnetic"}, "notes_on_the_results": {"notes": ["The Born charges, as means over directions and each element's atoms, are 1.98 for Cu, 0.72 for H, 3.54 for P and −1.56 for O. A line's dipole needn't follow from the mean Born charges, since their principal values run from 1.18 to 2.45 for Cu, from 0.31 to 1.47 for H, from 2.55 to 4.49 for P and from −2.93 to −0.82 for O.", "The remaining notes are on the crystal's structure and ground state.", "Without a U, the gap in r²SCAN of a compound with moments on an open d shell can be several times too narrow."]}, "run_times": {"this_property": ["r²SCAN finite-difference Γ-point phonons with their ground state (84 atoms, 3×3×3 k-mesh, spin-polarised): 2.3 h on 16 vCPUs (Intel Xeon).", "r²SCAN single point with Berry-phase polarisation, 43 runs (84 atoms, 3×3×3 k-mesh, spin-polarised): 18 s to 5.7 min each on 16 vCPUs, summing to 2.1 h.", "HSE06 single point (84 atoms, 2×2×2 k-mesh, spin-polarised): 73 s on 16 vCPUs (AMD EPYC).", "HSE06 DFPT permittivity and Born charges with their ground state (84 atoms, 2×2×2 k-mesh, further k-points of its own for the field's response, spin-polarised): 41 min on 32 vCPUs (Intel Xeon).", "Together these used 93 vCPU-hours."]}}